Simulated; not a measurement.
{"formula": "Sr2ScSbO6", "space_group": "P2_1/c", "property": "point defect", "of": {"defect": "Li on Sr's site"}, "method": {"name": "r²SCAN supercell at one k-point, searched from several starting structures in PBEsol, corrected for its size, and set against HSE06's band edges", "program": "VASP 6.6.1, with our DFT code for the band edges and the permittivity, and pydefect 0.10.1 for the correction", "known_error": "Twenty-four acceptors' levels were 0.26 eV from measured ones on average, and mostly too deep, and localised holes were up to 0.8 eV too deep; formation energies were 0.5 eV off for Schottky and Frenkel pairs, nearly all in halides, and a like calculation of neutral oxygen vacancies was 0.8 eV off."}, "notes": ["Charges from +3 to −1 were calculated, in a supercell of 80 atoms whose images lie 11.4 Å apart. There, at one mean-value k-point, away from Γ, VASP relaxed 15 defect structures with PBEsol, and then, with r²SCAN, the best at each charge that the defect held. A relaxation stops, often at its first step in the second functional, once it is predicted to gain under 4 meV more in the first or 8 meV in the second, and that gain is counted. One that runs out of steps may have up to 50 meV left. The size correction (after Kumagai and Oba) uses a static permittivity of 18 to 21 by axis.", "This Li has no valence electron left to give once the defect's charge is −1, so at +1 the further holes are on the host's atoms. Only the nearest neighbours are listed, so longer bonds may be left out. HSE06 often makes so wide a gap too narrow, by a few tenths of an eV or, in the widest, by over 2 eV, so levels may lie further from one edge or both than is given, and one just inside the true gap may be missed. The edges' error also passes into the formation energies of charged states, and of those with a shallow or localised carrier.", "The remaining notes are on the crystal's structure and ground state.", "The gap in r²SCAN is typically 20 to 30% too narrow, by our tests."], "caution": "Some of these results are doubtful; see the notes after them.", "structure": {"cell": {"a": 5.7, "b": 5.689, "c": 9.848, "beta": 125.3}, "sites": [["Sr", "4e", 0.254, 0.0167, 0.7503], ["Sc", "2a", 0, 0, 0], ["Sb", "2d", 0.5, 0, 0.5], ["O", "4e", 0.2001, 0.0074, 0.2568], ["O", "4e", 0.2641, 0.7212, 0.0296], ["O", "4e", 0.3098, 0.2333, 0.0297]], "relaxed_in": "r²SCAN", "starting_structure": "a calculated one from the Materials Project"}, "values": {"host_band_gap_eV": 5.71, "stable_charges": [1, 0, -1], "transition_levels": [{"charges": "+1/0", "above_valence_band_eV": null, "below_conduction_band_eV": null}, {"charges": "0/-1", "above_valence_band_eV": 0.91, "below_conduction_band_eV": 4.8, "kind": "hole localised at the defect"}], "formation_energy_with_fermi_level_at_valence_band_top_eV": {"+1": 2.09, "0": 2.28, "-1": 3.19}, "formation_energy_with_fermi_level_in_mid_gap_eV": 0.34, "growth_for_these_energies": {"favours_the_defect": "most", "chemical_potentials_from_elements_at_0_K_eV": {"Li": -2.9, "Sr": -5.99}, "in_equilibrium_with": ["O₂ gas at 1000 K and 1 bar", "solid Sc₂O₃ from the Materials Project", "solid Li₃SbO₄ from the Materials Project", "solid SrSb₂O₆ from the Materials Project"]}, "unpaired_electrons": {"+1": 0, "0": 1, "-1": 0}, "capture_of_a_carrier": {"charge_before": 0, "captures": "electron", "zero_phonon_line_eV": 4.8, "relaxation_energy_eV": 1.11, "mean_phonon_energy_meV": 57, "huang_rhys_factor": 19.5, "classical_barrier_to_nonradiative_capture_eV": 3.09, "emission_peak_if_radiative_eV": 3.69, "emission_width_at_300_K_eV": 0.66}}, "ground_state": {"method": "r²SCAN", "program": "our DFT code", "energy_above_hull_meV_per_atom": 0, "magnetic_order": "none"}, "notes_on_the_results": {"notes": ["Aligned by the mean electrostatic potential, HSE06's valence-band top lies 0.79 eV below r²SCAN's, and its conduction-band bottom 0.44 eV above r²SCAN's, whose gap is 4.47 eV with the supercell's settings. These values leave out spin–orbit coupling, which hardly changes the ground state's gap. Unless it is said below, a deep level stays put while those edges move, so its depth changes by that edge's shift.", "The level (+1/0) isn't settled, since if the localised hole comes out too deep, it comes out too near the valence band. The crossing (+1/−1) doesn't depend on that, and lies 0.55 eV above the valence-band top. At the level (0/−1) the hole is localised on a single O (one with 1 Sb, 1 Sc and 2 Sr neighbours). Its energy is taken from the orbital that it empties, in the distorted cell with that orbital filled, since r²SCAN would spread it out, and moves with the valence-band top from r²SCAN to HSE06.", "At a charge of −1, it has 4 O at 2.12 to 2.47 Å, where Sr had 9 O at 2.55 to 3.00 Å (of which 5 O are now 3.38 to 3.72 Å away), and lies 0.9 Å off the site. At a charge of +1, it has 6 O at 2.03 to 2.84 Å, where Sr had 9 O at 2.55 to 3.00 Å (of which 3 O are now 3.02 to 3.45 Å away), and lies 0.5 Å off the site, and one O atom has moved 1.4 Å off its site, and two O have formed a bond of 1.51 Å. At a charge of 0 the defect has the localised hole. 69% of its orbital is on one O, with 13% on another O nearby. The first O's bond to Sb, of 1.97 Å, lengthens by 0.06 Å, its bond to Sc, of 2.07 Å, lengthens by 0.14 Å, and its 2 bonds to Sr, of 2.70 to 3.09 Å, lengthen by 0.02 Å. Farther out, one Li at 2.47 Å moves most, by 0.33 Å outwards.", "At a charge of 0 the defect can capture an electron from the conduction-band bottom, which frees 4.80 eV. The atoms then move, by 2.6 amu^½ Å in mass-weighted distance, and give 1.11 eV to phonons, so the emission peaks at 3.69 eV. Of that relaxation, 0.35 eV is the correction for the cell's size, mostly for the ions' polarisation beyond it. The motion and its forces are only those within the cell. By the forces that set off that motion, the phonons' mean energy is 57 meV, and so the Huang–Rhys factor is 20. That makes the band 0.59 eV wide at half its height in the cold, and 0.66 eV at 300 K. The two states' parabolas cross 3.1 eV up, which is the classical barrier to capture without light. Any error in HSE06's gap passes into these energies. Stiff modes rule the phonons' mean energy, so the Huang–Rhys factor is a lower bound. The electron is taken from its band's edge, though by this method it first traps itself in this crystal, by 0.66 eV, which would lower the zero-phonon line by as much. In our tests in GaN, this method's emission peaks were 0.15 to 0.9 eV too low.", "By this method a hole also traps itself in the perfect crystal, by 0.47 eV, so no more than the rest of its depth binds it to the defect.", "These numbers aren't settled, and are only for information. Counted from the valence-band top, the runs put the level (+1/0) at 0.20 eV.", "O₂ is taken as no richer than at 1000 K and 1 bar, and all else is at 0 K. With the Fermi level less than 2.52 eV below the conduction-band bottom its energy is below zero, so it would form until it had pushed the Fermi level back."]}, "run_times": {"this_property": ["Our DFT code, r²SCAN single point (20 atoms, 36 k-points): 11 s on 4 vCPUs (Intel Xeon 6975P-C).", "Our DFT code, HSE06 single point with band energies (20 atoms, 24 k-points, bands at 3 k-points): 95 s on 16 vCPUs (Intel Xeon).", "Our DFT code, r²SCAN single point with band energies (20 atoms, 80 k-points, bands at 4 k-points): 30 s on 4 vCPUs (Intel Xeon).", "Our DFT code, r²SCAN DFPT Γ-point phonons, permittivity and Born charges with their ground state (20 atoms, 36 k-points, further k-points of its own for the field's response): 43 s on 16 vCPUs (AMD EPYC).", "pydefect, finite-size charge corrections, 26 runs: 2 to 4 s each on 4 vCPUs, summing to 71 s.", "Its runs, timed or not, include those on the perfect crystal, and any on an element, but not those behind its hull of competing phases."]}}